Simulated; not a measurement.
{"property": "core-level binding energies and their shifts (XPS)", "surface": "hydroxylated monoclinic HfO₂(-111), with 2.3 terminal OH and 2.3 bridging OH per nm²", "species": "O3 (ozone), adsorbed whole. 1 of its O is bonded to 1 Hf of the surface. Within the slab 1 Hf–O bond formed.", "structure_from": "r²SCAN+rVV10 in our DFT code relaxed it, after a search with a learned potential. It's the lowest structure found in which the adsorbate stays whole, and its reactions, which may lead lower, weren't searched for. In that functional it lies at -0.97 eV from the clean slab and the free adsorbate.", "series": ["Core levels after adsorption of oxidants on hydroxylated monoclinic HfO₂(-111), with 2.3 terminal OH and 2.3 bridging OH per nm², changing the oxidant", "Core levels after adsorption of O3 on hydroxylated crystalline oxides, changing the oxide", "Core levels after adsorption of O3 on hydroxylated HfO₂, changing its form and face", "Core levels after adsorption of O3 on the metals, nitrides and oxides that meet in selective deposition, changing the surface", "Core levels after adsorption of O3 on monoclinic HfO₂(-111), changing how the surface is ended"], "slab": "The slab was cut from the bulk crystal, with 3 trilayers, of which the lowest is held. Water was split on it, at places that were sought with the learned potential PET-MAD and ranked in r²SCAN+rVV10. Its back has the same ending, which is held too. Here its cell has 12 H, 81 O and 36 Hf in all, on 1.31 nm², which makes 0.76 of the added species per nm². A terminal OH can lean over to bridge two Hf at almost no change of energy, so an adsorbate can move it. On the like face of ZrO₂ every OH is bridging.", "definition": "A binding energy is the energy that takes one electron out of that atom's core shell, with the other electrons relaxed and the nuclei held, as in the main line of an X-ray photoelectron spectrum (XPS). It counts from the clean face's vacuum level, with the substrate's own lines held where they are on the clean face, as spectra are aligned in practice. A measured spectrum counts from the sample's Fermi level, and so lies several eV lower, so it's the distances between the lines here, the substrate's included, that compare with one. A shift is this line less the other, so that a positive one is a higher binding energy. Its initial-state part is the change in the depth of the shell's Kohn–Sham level without a hole, and its final-state part is the rest, which is negative where the hole is better screened. Satellites, multiplets and vibrations are left out.", "method": "Plane-wave PAW DFT in VASP 6.6.1, in r²SCAN, HSE06 and PBEsol, all on that one structure, with a cutoff of 450 eV, real-space projectors, Gaussian smearing of 0.05 eV, the Γ point, and the Coulomb kernel cut off across the vacuum. The PAW files are H, O and Hf_sv_GW. Each energy is the difference of two self-consistent total energies, with and without the hole (ΔSCF). The hole is spherical and has no spin, and the rest of the core is frozen. The runs have no spin. The electron leaves the slab. Our own classical correction turns the thin slab, with a hole in every cell, into a thick solid with one hole. It treats the hole as a charge in a layered dielectric (after Komsa and Pasquarello, Phys. Rev. Lett. 110, 095505, 2013), whose permittivity is the slab's own answer to a field in r²SCAN. With a hole the bands' fillings are held, with few or no empty bands, so VASP's warnings of too few bands and of their order are expected. The energy is minimised until a step gains under 3 meV, or for at most 16 steps (twice, if those still gain over 30), in PBEsol from the ground state's orbitals, and then in each other functional from the last one's. That aims at the state which grows out of the ground state, though where the hole pulls an empty level down, electrons can drift into it. Charges are Bader's, from critic2, and count the hole's own. They're only a rough guide to a shift, since a hole makes its atom's basin swell, and the border between two atoms of one element moves easily. So a species' gain of Bader electrons overstates what the hole draws from the slab, most of all where its atom is bonded to the surface. A bond here is a distance within about 0.4 Å of the sum of two covalent radii.", "scale": "The calculation gives only differences, so each functional is made to match one measured line of each element, which no shift depends on: O 1s at 539.9 eV in H2O gas (as given by Ozaki et al., 2016); Hf 4f7/2 at 14.2 eV from the Fermi level in hafnium (as given by the X-Ray Data Booklet), with HSE06 made to match r²SCAN on HfCl4 gas instead. ", "known_errors": "Our lab check was on OH, water and small molecules on oxides, half of them on TiO₂. r²SCAN missed 14 measured shifts between two lines of one element in one sample by 0.30 eV on average, or 11% of their mean size (HSE06 by 0.31 eV and PBEsol by 0.29 eV), and by 1.1 at most, and had the right sign in 14 of the 14 of 0.2 eV or more. It missed 4 distances between lines of unlike elements by 0.34 eV on average, or 0.16% (HSE06 by 0.26 eV and PBEsol by 0.53 eV), and by 0.5 at most. That met our own marks. It had no case like this one, with such a species on this sort of substrate, so these values' errors may be larger. A transition metal's own line in a compound is less sure: r²SCAN missed 6 measured shifts of Ti, Cr, Fe and Co between gases by 0.45 eV on average, or 18% (HSE06 by 0.30 eV). The scale of Hf is set in a metallic crystal, and carries over to other materials less well. On such scales r²SCAN's binding energies of gases were off from measurements by -0.1 to +0.1 eV for Sn, -1.2 to -0.3 eV for Ti, -1.1 to -0.3 eV for Cr, +0.3 to +0.4 eV for Fe and +0.2 to +0.9 eV for Co (at most 0.3%), and no other element was tested. A distance between such a line and another element's has that error too, and shifts between like compounds should be surer. On the molecules by which we chose the PAW files, r²SCAN's shifts differed on average from those of all-electron PySCF, whose whole core relaxes, by 0.03 eV for O (2%; 8 molecules; 0.05 eV in the final-state part alone) and 0.04 eV for Hf (2%; 3 molecules; 0.25 eV in the final-state part alone). In tests on a few insulators and semiconductors, a line moved by 0.03 eV on average and 0.16 at most with the holes twice as far apart, at the same coverage (21 holes, in PBEsol); by 0.03 eV on average and 0.10 at most with a thicker slab (9 holes, in PBEsol); by 0.01 eV on average and 0.08 at most with a finer k-mesh (15 holes, in PBEsol); by 0.03 eV on average and 0.13 at most with a cutoff of 600 eV and exact projectors (9 holes, in r²SCAN). Between our thin slabs of one compound, the distance of the substrate's own lines from each other varies by up to about 0.4 eV (0.7 in SrTiO₃). No shift of a surface species from a free molecule was checked against measurements, and such a one also has the error of the face's vacuum level. The lines are for this coverage, and include the field of the species in the other cells. In three PBEsol tests outside metals, a quarter of the coverage moved a line by 0.14 to 0.37 eV, or 14 to 27% of the species' change to the vacuum level. A line also depends on its structure: bonds 0.02 Å shorter moved one molecule's Hf 4f by 0.22 eV.", "substrate": {"about": "Its own lines are of a hole on one atom near the clean slab's middle, which is only 5 Å under its outermost atoms, moved by their initial-state shifts to the mean of that element's atoms there.", "binding_energy_eV": {"Hf 4f7/2": {"r²SCAN": 21.33, "HSE06": 21.31, "PBEsol": 20.97}, "O 1s": {"r²SCAN": 535.2, "HSE06": 535.2, "PBEsol": 535.35}}, "standard_deviation_of_those_atoms'_levels_in_r²SCAN_eV": {"Hf": 0.05, "O": 0.21}, "electronic_permittivity_in_the_slab's_middle_in_r²SCAN": 4.5, "change_of_the_vacuum_level_from_the_clean_face's_in_r²SCAN_eV": -0.28}, "lines": [{"line": "O 1s", "atom": "O1", "which_is": "O in O3, bonded to O, and to Hf of the surface", "atoms_like_it_with_itself": 1, "bond_lengths_ang": {"O": [1.31], "surface Hf": [2.32]}, "height_over_the_clean_face's_outermost_heavy_atom_ang": 0.7, "binding_energy_eV": {"r²SCAN": null, "HSE06": null, "PBEsol": null}}, {"line": "O 1s", "atom": "O2", "which_is": "O in O3, bonded to O", "atoms_like_it_with_itself": 1, "bond_lengths_ang": {"O": [1.26]}, "height_over_the_clean_face's_outermost_heavy_atom_ang": 0.4, "binding_energy_eV": {"r²SCAN": null, "HSE06": null, "PBEsol": null}}, {"line": "O 1s", "atom": "O3", "which_is": "O in O3, bonded to 2 O", "atoms_like_it_with_itself": 1, "bond_lengths_ang": {"O": [1.26, 1.31]}, "height_over_the_clean_face's_outermost_heavy_atom_ang": 1.2, "binding_energy_eV": {"r²SCAN": null, "HSE06": null, "PBEsol": null}}, {"line": "Hf 4f7/2", "atom": "Hf4", "which_is": "surface Hf bonded to 6 O, and to O of the species", "atoms_like_it_with_itself": 1, "bond_lengths_ang": {"O": [2.03, 2.12, 2.14, 2.18, 2.18, 2.21], "species O": [2.32]}, "height_over_the_clean_face's_outermost_heavy_atom_ang": -1.6, "binding_energy_eV": {"r²SCAN": 21.72, "HSE06": 21.78, "PBEsol": 21.33}, "shifts": [{"from": "the substrate's own line", "eV": {"r²SCAN": 0.39, "HSE06": 0.48, "PBEsol": 0.35}, "initial-state_part_in_r²SCAN_eV": 0.3, "final-state_part_in_r²SCAN_eV": 0.09}], "in_r²SCAN": {"bader_charge_without_and_with_the_hole_e": [2.67, 2.81], "correction_for_the_hole's_images_already_included_eV": 2.25}}, {"line": "O 1s", "atom": "O5", "which_is": "surface O bonded to H and 2 Hf", "atoms_like_it_with_itself": 1, "bond_lengths_ang": {"H": [0.96], "Hf": [2.19, 2.29]}, "height_over_the_clean_face's_outermost_heavy_atom_ang": -0.3, "binding_energy_eV": {"r²SCAN": 536.3, "HSE06": 536.31, "PBEsol": 536.33}, "shifts": [{"from": "the substrate's own line", "eV": {"r²SCAN": 1.09, "HSE06": 1.12, "PBEsol": 0.98}, "initial-state_part_in_r²SCAN_eV": 0.13, "final-state_part_in_r²SCAN_eV": 0.96}], "in_r²SCAN": {"bader_charge_without_and_with_the_hole_e": [-1.3, -0.81], "correction_for_the_hole's_images_already_included_eV": 2.37}}, {"line": "Hf 4f7/2", "atom": "Hf6", "which_is": "surface Hf bonded to 7 O", "atoms_like_it_with_itself": 1, "bond_lengths_ang": {"O": "2.11 to 2.29"}, "height_over_the_clean_face's_outermost_heavy_atom_ang": -1.5, "binding_energy_eV": {"r²SCAN": 21.64, "HSE06": 21.66, "PBEsol": 21.27}, "shifts": [{"from": "the substrate's own line", "eV": {"r²SCAN": 0.32, "HSE06": 0.35, "PBEsol": 0.3}, "initial-state_part_in_r²SCAN_eV": 0.2, "final-state_part_in_r²SCAN_eV": 0.12}], "in_r²SCAN": {"bader_charge_without_and_with_the_hole_e": [2.69, 2.82], "correction_for_the_hole's_images_already_included_eV": 2.25}}], "agreement_of_the_functionals": {"shifts_whose_sign_they_agree_on": 3, "shifts_whose_sign_they_disagree_on": 0, "their_mean_span": "0.10 eV, or 17% of the shifts' mean size"}, "clean_face's_top_atoms'_binding_energies_in_r²SCAN_eV": ["O bonded to H and Hf, 0.0 Å deep: 535.96", "Hf bonded to 7 O, 1.9 Å deep: 21.28", "Hf bonded to 7 O, 2.2 Å deep: 21.59", "O bonded to H and 2 Hf, 0.6 Å deep: 536.22", "O bonded to 3 Hf, 1.3 Å deep: 534.75", "O bonded to 3 Hf, 1.2 Å deep: 535.15", "Hf bonded to 6 O, 1.9 Å deep: 21.52", "O bonded to 4 Hf, 2.8 Å deep: 535.51", "O bonded to 3 Hf, 2.0 Å deep: 534.75", "O bonded to 3 Hf, 1.7 Å deep: 535.11", "O bonded to 3 Hf, 3.2 Å deep: 535.19"], "structure": {"about": "In Å, with z along the outward normal. The atoms with lines are numbered, and the rest of the species and the slab's nearest atoms follow.", "cell_ang": [[11.87, 0.0, 0.0], [-4.945, 11.033, 0.0], [0.0, 0.0, 22.0]], "atoms": ["O1 0.00 0.00 0.00", "O2 -2.16 0.03 -0.32", "O3 -1.21 0.12 0.50", "Hf4 0.33 -0.04 -2.30", "O5 -7.28 3.18 -1.00", "Hf6 -5.40 3.59 -2.24", "H -7.72 3.93 -0.58", "O 1.34 -0.91 -3.83", "O -4.32 2.71 -3.82", "O -4.06 5.18 -2.61", "O -7.02 3.72 -3.60", "O 1.71 1.58 -2.29", "O -1.44 -0.01 -3.49", "O -3.63 2.81 -1.29", "O -0.60 -2.00 -2.04", "O -6.18 1.56 -2.27", "O 2.05 -0.95 -1.33", "Hf -8.20 2.14 -2.69", "O -0.76 1.84 -1.91", "O -6.38 5.57 -1.86", "O -2.91 -2.25 -0.68", "H -2.06 -2.41 -0.26", "H 1.89 -1.53 -0.58", "H -3.11 3.55 -0.89", "O -3.78 0.20 -2.49", "O -9.38 3.95 -2.61", "Hf -2.66 -1.61 -2.66", "Hf -8.13 5.52 -2.98", "Hf -2.60 1.83 -2.92", "Hf 3.07 -1.88 -2.95"]}, "run_times": ["the ground state of a slab in VASP, in PBEsol and then r²SCAN and then HSE06, with its answer to a field (129 atoms): 3,796 s on 16 vCPUs (AMD EPYC).", "a core hole of a slab in VASP, in PBEsol and then r²SCAN and then HSE06, 6 runs (129 atoms): 1,526 to 3,035 s each on 16 vCPUs (AMD EPYC, Intel Xeon)."]}